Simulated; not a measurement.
{"formula": "Y4MgGa3", "space_group": "P4/mmm", "property": "electric field gradients and quadrupole couplings", "method": {"name": "r²SCAN", "program": "dft", "known_error": "In our tests on 74 crystals, 83 quadrupole couplings of various elements lay typically 10% from the measured ones, and within 25% four times in five, though small ones can be far off."}, "notes": ["The gradients are for atoms at rest. Vzz is the tensor's principal value of largest size. A coupling is the size of eQVzz/h, for the isotope's tabulated quadrupole moment Q (Stone, IAEA, INDC(NDS)-0833, 2021). A site's number counts its element's sites in the structure's order."], "caution": "Some of these results are doubtful; see the notes after them.", "values": {"sites": {"Y": {"Vzz_1e21_V_per_m2": -0.58, "asymmetry": 0.29}, "Mg": {"Vzz_1e21_V_per_m2": 0.36, "asymmetry": 0.0, "isotope": "25Mg", "quadrupole_coupling_size_MHz": 1.76, "highest_NQR_line_MHz": 0.527}, "Ga1": {"Vzz_1e21_V_per_m2": -2.26, "asymmetry": 0.0, "Vzz_axis": "along c", "isotope": "69Ga", "quadrupole_coupling_size_MHz": 9.34, "highest_NQR_line_MHz": 4.67}, "Ga2": {"Vzz_1e21_V_per_m2": 2.45, "asymmetry": 0.0, "Vzz_axis": "along c", "isotope": "69Ga", "quadrupole_coupling_size_MHz": 10.1, "highest_NQR_line_MHz": 5.06}, "Ga3": {"Vzz_1e21_V_per_m2": -1.09, "asymmetry": 0.0, "Vzz_axis": "along c", "isotope": "69Ga", "quadrupole_coupling_size_MHz": 4.49, "highest_NQR_line_MHz": 2.24}}}, "structure": {"cell": {"a": 5.104, "c": 7.232}, "sites": [["Y", "4i", 0, 0.5, 0.2577], ["Mg", "1a", 0, 0, 0], ["Ga", "1b", 0, 0, 0.5], ["Ga", "1c", 0.5, 0.5, 0], ["Ga", "1d", 0.5, 0.5, 0.5]], "relaxed_in": "r²SCAN", "starting_structure": "a calculated one from the Alexandria database"}, "ground_state": {"method": "r²SCAN", "program": "dft", "energy_above_hull_meV_per_atom": 107, "magnetic_order": "none"}, "notes_on_the_results": {"notes": ["By Löwdin's projections, Ga1's p orbital along the axis of Vzz holds 0.95 electrons, and the two across it 0.78 each on average; Ga2's p orbital along the axis of Vzz holds 0.77 electrons, and the two across it 0.95 each on average; Ga3's p orbital along the axis of Vzz holds 0.80 electrons, and the two across it 0.78 each on average. These counts move charge from anions to cations, so they compare only between sites with like neighbours, and to about 0.03 electron. In our tests an imbalance of under 0.2 electron followed the gradient poorly.", "At Y and Mg, a coarser mesh of k-points may change the gradient by up to a quarter, or by 0.04 × 10²¹ V/m² where it is small."]}, "run_times": {"this_property": ["r²SCAN single point with electric field gradients (8 atoms, 2,048 k-points): 12 s on 16 vCPUs (AMD EPYC).", "r²SCAN single point with electric field gradients (8 atoms, 972 k-points): 19 s on 4 vCPUs (AMD EPYC).", "r²SCAN single point (8 atoms, 490 k-points): 14 s on 4 vCPUs (AMD EPYC).", "Together these used 5.4 vCPU-minutes."]}}